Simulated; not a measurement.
{"formula": "HfZr3S6", "space_group": "C2/m", "property": "orbital make-up of the electronic states", "method": {"name": "r²SCAN, with Löwdin's projections of the states", "program": "our DFT code", "known_error": "In our tests on 61 crystals, our DFT code and VASP agreed within 0.05 eV on a centre and 1 point on a share nine times in ten, but another choice of orbitals often changes a share by 10 to 60% of itself, and typically moves a centre by 0.1 eV, or by 0.3 for an early metal's d and 0.7 for a metal's p."}, "notes": ["Our DFT code projects the states on free atoms' orbitals, made orthogonal by Löwdin's method, and our own script averages over energy, so counts and shares are approximate.", "A shell's centre is the mean energy of the middle 80% of its filled states, over all its element's atoms, and its marks are the means around their 10% and 90% points. Its count includes its share of the bonds, so a formally empty shell has one too.", "Energies are from the Fermi level, and states are counted down to −17 eV. A shell may have gaps between its marks, so its centre is a mean and needn't be a level. Weight in a distant band can pull a mark far out, and the centre too.", "Densities of states are of both spins, and are converged to about 5%, except beside narrow peaks and in dips. Those at the Fermi level are averaged over about 0.1 eV, so beside a steep edge they take in its tail.", "The rest of the states lies in shells that aren't named, such as most elements' outer s, or in no orbital, as between the atoms. Most metals' empty p shells aren't projected on, so their neighbours' counts and shares take in part of that weight.", "These states are calculated without spin–orbit coupling, which would split Hf 5d."], "values": {"filled_shells": {"Hf 5d": {"electrons_per_atom": 2.9, "centre_eV": null, "lower_mark_eV": null, "upper_mark_eV": -0.5}, "Zr 4d": {"electrons_per_atom": 2.9, "centre_eV": null, "lower_mark_eV": null, "upper_mark_eV": -0.3}, "S 3p": {"electrons_per_atom": 4.6, "centre_eV": -4.56, "lower_mark_eV": -6.2, "upper_mark_eV": -3.0}}, "states_at_the_fermi_level_per_eV_per_atom": 0.45, "mean_states_per_eV_per_atom_in_ranges_from_the_fermi_level": {"−1.5 to 0 eV": 0.26, "−0.3 to 0 eV": 0.45, "0 to 0.3 eV": 0.43, "0 to 1.5 eV": 0.45}, "shares_at_the_fermi_level_percent": {"Zr 4d": 67, "S 3p": 15, "Hf 5d": 13, "the rest": 5}, "states_at_the_fermi_level_per_eV_per_atom_of_its_element": {"Hf 5d": 0.59, "Zr 4d": 0.99, "S 3p": 0.11}}, "structure": {"cell": {"a": 6.264, "b": 10.83, "c": 6.332, "beta": 109.03}, "sites": [["Hf", "2a", 0, 0, 0], ["Zr", "2d", 0, 0.5, 0.5], ["Zr", "4h", 0, 0.1769, 0.5], ["S", "4i", 0.247, 0, 0.7483], ["S", "8j", 0.2468, 0.167, 0.2363]], "relaxed_in": "r²SCAN", "starting_structure": "a calculated one, made by putting other elements into a structure from the Materials Project or the Crystallography Open Database and relaxing it with the learned potential PET-OMat"}, "ground_state": {"method": "r²SCAN", "program": "our DFT code", "energy_above_hull_meV_per_atom": 6, "magnetic_order": "none"}, "notes_on_the_results": {"notes": ["Part of Hf 5d lies far down, among the s bands, which pull its lower mark down to −11.9 eV, and can pull its centre too, which comes out at −4.73 eV, so neither is given as a value.", "Part of Zr 4d lies far down, among the s bands, which pull its lower mark down to −10.2 eV, and can pull its centre too, which comes out at −3.80 eV, so neither is given as a value.", "Within 1.5 eV of the Fermi level the density of states, per eV and atom and averaged over about 0.1 eV, is highest (0.71) at +1.10 eV. Within 1.5 eV of the Fermi level it is lowest (0.057) at the lower end of that range."]}, "run_times": {"this_property": ["Our DFT code, r²SCAN single point with density of states (10 atoms, 294 k-points, 1,859-point k-mesh for the density of states): 36 s on 16 vCPUs (AMD EPYC)."]}}